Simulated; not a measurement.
{"formula": "La3CuAu", "space_group": "Cmcm", "property": "electric field gradients and quadrupole couplings", "method": {"name": "r²SCAN", "program": "dft", "known_error": "These runs use the DFT code's usual PAW data, as the ground state did."}, "notes": ["The gradients are for atoms at rest. Vzz is the tensor's principal value of largest size. A coupling is the size of eQVzz/h, for the isotope's tabulated quadrupole moment Q (Stone, IAEA, INDC(NDS)-0833, 2021). A site's number counts its element's sites in the structure's order.", "Spin–orbit coupling is left out, which can move the gradients at and beside Au. In our tests it moved some heavy elements' by next to nothing, and Bi's in Bi₂Se₃ by over half.", "At La1, La2, La3 and Cu, a coarser mesh of k-points may change the gradient by up to a quarter, or by 0.04 × 10²¹ V/m² where it is small.", "The gradients are those of the magnetic state, whose order, uneven filling of the orbitals or slight distortion can give a site a gradient or an asymmetry that the structure's symmetry forbids. Where it makes a site's atoms differ, the largest is given. An NQR line leaves out the hyperfine field of that order, which would split it.", "The remaining notes are on the crystal's structure and ground state.", "r²SCAN can give a metal moments that are too large, or that the real one lacks, and can choose the wrong order."], "caution": "Some of these results are doubtful; see the notes after them.", "structure": {"cell": {"a": 5.309, "b": 20.107, "c": 5.318}, "sites": [["La", "4c", 0, 0.0692, 0.25], ["La", "4c", 0, 0.2492, 0.25], ["La", "4c", 0, 0.4288, 0.25], ["Cu", "4c", 0, 0.8467, 0.25], ["Au", "4c", 0, 0.6583, 0.25]], "relaxed_in": "r²SCAN", "starting_structure": "a calculated one from the Alexandria database"}, "values": {"sites": {"La1": {"Vzz_1e21_V_per_m2": 2.46, "asymmetry": 0.87, "isotope": "139La", "quadrupole_coupling_size_MHz": 12.3, "highest_NQR_line_MHz": 2.41}, "La2": {"Vzz_1e21_V_per_m2": 2.52, "asymmetry": 0.1, "isotope": "139La", "quadrupole_coupling_size_MHz": 12.5, "highest_NQR_line_MHz": 2.68}, "La3": {"Vzz_1e21_V_per_m2": 3.24, "asymmetry": 0.75, "isotope": "139La", "quadrupole_coupling_size_MHz": 16.1, "highest_NQR_line_MHz": 3.25}, "Cu": {"Vzz_1e21_V_per_m2": -1.41, "asymmetry": 0.13, "isotope": "63Cu", "quadrupole_coupling_size_MHz": 7.49, "highest_NQR_line_MHz": 3.75}, "Au": {"Vzz_1e21_V_per_m2": -1.78, "asymmetry": 0.17, "Vzz_axis": "along b", "isotope": "197Au", "quadrupole_coupling_size_MHz": 23.6, "highest_NQR_line_MHz": 11.9}}}, "ground_state": {"method": "r²SCAN", "program": "dft", "energy_above_hull_meV_per_atom": 64, "magnetic_order": "antiferromagnetic"}, "notes_on_the_results": {"notes": ["At Au, a coarser mesh of k-points changes the gradient by 13%.", "By Löwdin's projections in the DFT code, Au's d orbitals hold 9.56 electrons, and dxy + dx²−y² − (dxz + dyz)/2 − dz² is −0.01, with z along the axis of Vzz. These counts move charge from anions to cations, so they compare only between sites with like neighbours, and to about 0.03 electron. A positive imbalance makes Vzz more positive, but uneven p orbitals, which aren't counted, often outweigh it.", "The gradient at Au is less sure than the known error says. Those of linear gold(I) were 11 to 38% too small, and those of square-planar gold(III) up to 1.9 mm/s off, most of all where the measured one is near zero.", "Where the asymmetry is near 1, Vzz's sign and axis say little."]}, "run_times": {"this_property": ["r²SCAN single point with electric field gradients (20 atoms, 324 k-points, spin-polarised): 2.7 min on 16 vCPUs (Intel Xeon).", "r²SCAN single point with electric field gradients on a coarser k-mesh as a check (20 atoms, 160 k-points, spin-polarised): 3.0 min on 16 vCPUs (Intel Xeon).", "r²SCAN single point (20 atoms, 160 k-points, spin-polarised): 2.0 min on 16 vCPUs (AMD EPYC).", "Together these used 2.1 vCPU-hours."]}}